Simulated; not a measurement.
{"formula": "K4I2O9", "space_group": "P6_3/mmc", "property": "electronic permittivity and Born charges", "method": {"name": "HSE06 perturbation theory, with the ions held, on the structure from r²SCAN", "program": "dft", "known_error": "In our tests of HSE06 on 19 crystals without moments, the electronic permittivity was typically 2% from the measured one, and at worst 35% too low."}, "notes": ["The indices and the reflectance, at normal incidence, hold well below the gap and above the vibrations, and the polarisability is by Clausius and Mossotti's relation. A single permittivity is a mean over directions, and the single index and the reflectance follow from the mean electronic permittivity. The principal indices are listed lowest first, and the birefringence is their spread.", "Tensors have x along a and y in the plane of a and b, and a Born tensor is that of the atom at its site's listed position, with a row for each direction of the field. An element's sites are numbered in the structure's order.", "The values leave out spin–orbit coupling.", "The remaining notes are on the crystal's structure and ground state.", "The gap in r²SCAN is typically 20 to 30% too narrow, by our tests."], "caution": "Some of these results are doubtful; see the notes after them.", "values": {"electronic_permittivity": 2.53, "refractive_index": 1.59, "principal_refractive_indices": [1.571, 1.571, 1.63], "birefringence": 0.059, "reflectance_below_the_gap": 0.052, "electronic_polarisability_Å3_per_formula_unit": 20.7, "electronic_permittivity_tensor": [[2.47, 0, 0], [0, 2.47, 0], [0, 0, 2.66]], "born_charges_e": [{"site": "K1", "mean": 1.42, "tensor": [[1.28, 0, 0], [0, 1.28, 0], [0, 0, 1.69]]}, {"site": "K2", "mean": 1.13, "tensor": [[1.29, 0, 0], [0, 1.29, 0], [0, 0, 0.83]]}, {"site": "K3", "mean": 1.24, "tensor": [[1.28, 0, 0], [0, 1.28, 0], [0, 0, 1.15]]}, {"site": "I", "mean": 3.97, "tensor": [[3.56, 0, 0], [0, 3.56, 0], [0, 0, 4.79]]}, {"site": "O1", "mean": -1.49, "tensor": [[-1.0, 0, 0], [0, -1.5, 0], [0, 0, -1.96]]}, {"site": "O2", "mean": -1.42, "tensor": [[-1.11, 0, 0], [0, -1.73, -0.37], [0, -0.43, -1.42]]}]}, "structure": {"cell": {"a": 6.102, "c": 15.942}, "sites": [["K", "2a", 0, 0, 0], ["K", "2b", 0, 0, 0.25], ["K", "4f", "1/3", "2/3", 0.1104], ["I", "4f", "1/3", "2/3", 0.6595], ["O", "6h", 0.5315, 0.063, 0.25], ["O", "12k", 0.1828, 0.3656, 0.6066]], "relaxed_in": "r²SCAN", "starting_structure": "a measured one from the Crystallography Open Database"}, "ground_state": {"method": "r²SCAN", "program": "dft", "energy_above_hull_meV_per_atom": 0, "magnetic_order": "none"}, "notes_on_the_results": {"notes": ["The structure's stability wasn't tested in HSE06. In r²SCAN a vibration at Γ is imaginary, at 57i cm⁻¹."]}, "run_times": {"this_property": ["HSE06 single point (30 atoms, 18 k-points): 27 s on 16 vCPUs (AMD EPYC).", "HSE06 DFPT permittivity and Born charges with their ground state (30 atoms, 18 k-points, further k-points of its own for the field's response): 85 s on 32 vCPUs (AMD EPYC).", "Together these used 53 vCPU-minutes."]}}